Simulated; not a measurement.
{"formula": "La4Ni3Sb8", "space_group": "I-42m", "property": "relaxed structure and formation energy", "method": {"name": "r²SCAN+rVV10", "program": "dft", "known_error": "On compounds with a large volume per atom in our tests, it missed measured formation enthalpies by 0.06 eV per atom and volumes by 1.7% on average. Its competing phases and elements may have used any of our builds. Put on one zero, their energies agreed within 0.13 meV per atom in nine of ten, but about one magnetic run in fifty ended in another state."}, "notes": ["A learned potential took the relaxation's first steps, and DFT finished it. No distortion of lower symmetry was looked for, except any that an order of spins or orbitals brings, so the crystal may be unstable against one.", "The values with spin–orbit coupling rest on a further run, with no atom moved. All the others leave it out.", "The hull is built from a list of measured and predicted phases of these elements, in the same method. Most of those were relaxed by a learned potential and then loosely by DFT, which in a few left the potential's cell as it was.", "In our tests the cohesive energies of 22 transition metals missed by 0.4 eV per atom on average, and a compound carries its elements' errors in proportion.", "The states at the Fermi level are averaged over about 0.1 eV.", "A label such as Ni1 counts that element's sites, in the structure's order.", "The formation energy is relative to double hcp La, ferromagnetic fcc Ni and rhombohedral Sb."], "values": {"formation_energy_eV_per_atom": -0.91, "energy_above_hull_meV_per_atom": 15, "cohesive_energy_eV_per_atom": 4.51, "band_gap_eV": 0.0, "states_at_fermi_level_per_eV_per_atom": 0.52, "unenhanced_sommerfeld_coefficient_mJ_per_K2_per_mol_of_atoms": 1.24, "density_g_per_cm3": 7.35, "volume_Å3_per_atom": 25.69, "magnetic_order": "none", "formation_energy_with_spin_orbit_eV_per_atom": -0.912, "band_gap_with_spin_orbit_eV": 0.0, "states_at_fermi_level_with_spin_orbit_per_eV_per_atom": 0.52, "dimensions_of_bonding": 3, "is_polar": false, "nearest_neighbours_Å": {"Ni–Sb": 2.5, "Sb–Sb": 3.11, "La–Ni": 3.24}, "neighbours": {"La": "3 Ni (1 at 3.24 and 2 at 3.25 Å) and 9 Sb at 3.31 to 3.59 Å", "Ni1": "4 Sb at 2.54 Å, 4 Ni at 3.11 Å and 4 La at 3.24 Å", "Ni2": "4 Sb at 2.50 Å, 2 Ni at 3.11 Å and 4 La at 3.25 Å", "Sb1": "4 Sb at 3.11 Å and 4 La at 3.40 Å", "Sb2": "4 Sb at 3.11 Å and 4 La (2 at 3.39 and 2 at 3.41 Å)", "Sb3": "3 Ni (2 at 2.50 and 1 at 2.54 Å) and 5 La (2 at 3.31, 2 at 3.36 and 1 at 3.59 Å)"}, "lowest_mixture_of_other_formulas": [{"formula": "LaSb", "space_group": "Fm-3m", "share_of_atoms": 0.4, "formation_energy_eV_per_atom": -1.52, "structure_is_from": "the Materials Project"}, {"formula": "NiSb", "space_group": "P6_3/mmc", "share_of_atoms": 0.4, "formation_energy_eV_per_atom": -0.273, "structure_is_from": "the Materials Project"}, {"formula": "LaSb2", "space_group": "Cmce", "share_of_atoms": 0.2, "formation_energy_eV_per_atom": -1.043, "structure_is_from": "the Materials Project"}], "energy_above_that_mixture_meV_per_atom": 15}, "structure": {"cell": {"a": 6.219, "c": 19.925}, "sites": [["La", "8i", 0.2491, 0.2491, 0.12], ["Ni", "2a", 0, 0, 0], ["Ni", "4c", 0, 0.5, 0], ["Sb", "4d", 0, 0.5, 0.25], ["Sb", "4e", 0, 0, 0.2497], ["Sb", "8i", 0.2447, 0.2447, 0.44]], "relaxed_in": "r²SCAN+rVV10", "before_relaxation": {"source": "a calculated one, made by putting other elements into a structure from the Materials Project or the Crystallography Open Database and relaxing it with the learned potential PET-OMat", "space_group": "I-42m", "cell": {"a": 6.275, "c": 19.722}, "sites": [["La", "8i", 0.2499, 0.2499, 0.1192], ["Ni", "2a", 0, 0, 0], ["Ni", "4c", 0, 0.5, 0], ["Sb", "4d", 0, 0.5, 0.25], ["Sb", "4e", 0, 0, 0.2494], ["Sb", "8i", 0.2457, 0.2457, 0.4376]]}}, "notes_on_the_results": {"notes": ["Another structure of this formula, one from Alexandria in space group P-4m2, lies 10 meV per atom above the crystal.", "No lower state came from starting with parallel or opposed spins."]}, "run_times": {"relaxation_and_ground_state": ["The learned potential PET-OMat, first guess at the structure, which DFT may not use (15 atoms): 9 s on 4 vCPUs (AMD EPYC).", "r²SCAN+rVV10 single point, 9 runs: from 20 s (15 atoms, 32 k-points, spin-polarised) to 2.3 min (30 atoms, 64 k-points, spin-polarised, light settings) on 4 vCPUs, summing to 8.0 min.", "r²SCAN+rVV10 relaxation (15 atoms, 100 k-points, 6 steps): 47 s on 4 vCPUs (AMD EPYC 9R45).", "r²SCAN+rVV10 single point with band energies (15 atoms, 147 k-points, bands at 65 k-points): 82 s on 4 vCPUs (Intel Xeon 6975P-C).", "r²SCAN+rVV10 single point with density of states (15 atoms, 75 k-points, 600-point k-mesh for the density of states): 63 s on 4 vCPUs (Intel Xeon 6975P-C).", "r²SCAN+rVV10+SOC single point with density of states (15 atoms, 75 k-points, 600-point k-mesh for the density of states): 5 s on one H100 GPU.", "Together these used 45 vCPU-minutes and 5 s of an H100."]}}